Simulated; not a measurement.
{"formula": "AgZnCo2F8", "space_group": "Cmmm", "property": "Bader charges", "method": {"name": "r²SCAN+U (U = 2.3 eV on Co), with Bader's analysis of the density", "program": "our DFT code", "known_error": "In our tests on over 100 crystals, our DFT code's and VASP's mean charges of an element differed by 0.01 e in the median, and by about 0.3 e at most, in perchlorates, where our DFT code's match a calculation with all the electrons."}, "notes": ["Sites are numbered by element in the order of the structure's list, and are given only where an element's atoms differ by 0.05 e or more.", "A Bader charge is not an oxidation state: in a salt it's usually smaller, and in an alloy it also counts how the atoms share the space.", "Our own script averages the atoms' charges, and gives any maximum of the density on a bond between two like atoms of a non-metal or metalloid to those atoms.", "The remaining notes are on the crystal's structure and ground state.", "r²SCAN+U can choose the wrong magnetic order, or give one to a crystal that really has none."], "caution": "The crystal's structure or ground state is in some doubt; see the notes after the results.", "values": {"mean_charges_e": {"Ag": 1.25, "Zn": 1.54, "Co": 1.59, "F": -0.75}, "charges_of_unlike_sites_e": {"F1": -0.71, "F2": -0.77, "F3": -0.75}, "mean_basin_volumes_Å3": {"Ag": 15.1, "Zn": 8.5, "Co": 9.4, "F": 13.1}}, "structure": {"cell": {"a": 6.71, "b": 6.651, "c": 6.611}, "sites": [["Ag", "2a", 0, 0, 0], ["Zn", "2d", 0, 0, 0.5], ["Co", "4l", 0, 0.5, 0.2594], ["F", "4i", 0, 0.3155, 0], ["F", "4j", 0, 0.3037, 0.5], ["F", "8o", 0.206, 0, 0.2743]], "relaxed_in": "r²SCAN+U (U = 2.3 eV on Co)", "starting_structure": "a calculated one from the Alexandria database"}, "ground_state": {"method": "r²SCAN+U", "program": "our DFT code", "energy_above_hull_meV_per_atom": 30, "magnetic_order": "antiferromagnetic"}, "notes_on_the_results": {"notes": ["The remaining notes are on the crystal's structure and ground state.", "In its magnetic order, a distortion shifts atoms by up to 0.01 Å, which is averaged out in the structure that is given.", "The crystal has moments on Ag, which has no U, and in our tests on such compounds the gap in r²SCAN+U was typically a third of HSE06's."]}, "run_times": {"this_property": ["Our DFT code, r²SCAN+U single point with Bader charges (24 atoms, 120 k-points, spin-polarised): 55 s on 16 vCPUs (AMD EPYC)."]}}